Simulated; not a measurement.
{"material": "amorphous Si₀.₉B₀.₁O₁.₁₉N₀.₅₁ on 4H-SiC", "family": "amorphous insulators on GaN and silicon carbide", "design": {"channel": "4H-SiC", "host": "Si", "guest": "B", "share": 0.1, "nitrogen": 0.3}, "what": "band alignment of amorphous Si₀.₉B₀.₁O₁.₁₉N₀.₅₁ on 4H-SiC(0001)", "method": "The line-up is the mean of 10 stacks in r²SCAN, and the insulator's edges are the median of 6 vibrating cells in dielectric-dependent PBE0. All were quenched with the learned potential PET-MAD. The channel's edges are HSE06's, with spin–orbit coupling. The code is our DFT code, but for the channel's lattice and spin–orbit shift and the permittivity, which are VASP's. The interfaces are abrupt, with no interlayer. A stack has a gap if r²SCAN gives it over 0.3 eV at its one k-point. The others are averaged in, and the barriers are unsound if they are the majority. The optical permittivity is from r²SCAN in VASP.", "check_against_measurements": {"summary": "Barriers for holes were compared with 18 photoemission values from three groups, mostly of simple oxides on GaN. A change of insulator within one group's values was 0.63 eV off, against 1.03 eV for predicting no change, but among the metal oxides alone it was hardly better than predicting no change. Barriers for electrons failed the same check (1.6 eV off, no better than no change), and oxynitrides, the interface's own dipole and the other properties are unchecked.", "properties": {"barrier for holes": {"bar": "missed, with an error in a change of 0.63 eV, where 0.5 was allowed and predicting no change gives 1.03", "least_change_taken_as_resolved": "0.65 eV"}}, "failed": {"barrier for electrons": "an error in a change of 1.63 eV, against a bar of 0.50 and 1.60 for predicting no change"}}, "known_limit": "Against 12 measured cases on GaN and SiC, ten of this method's conduction edges were within about 0.8 eV, as often high as low. MgO's was about 3 eV too low, and that of an oxide of Al and Ti 1.5 eV too high. So a change in the barrier for electrons between insulators was no better than predicting none.", "caveats": ["By our own rule, a cell is partly crystallised if its cations' strongest Bragg peak is over half a perfect crystal's. Glassy ones have 0.15 to 0.4 of it, and some lie between.", "The hybrid's gaps of these glasses can miss those of real films by about 2 eV either way. Silica's is 9.9 eV against a measured 8.9 (Afanas'ev and Stesmans, 2000), and MgO's barriers on GaN are 2.3 eV for holes and 0.1 for electrons, against a measured 1.2 and 2.8 (Supardan and colleagues, 2019)."], "against_photoemission": "This very pair wasn't compared. In the check's SiO₂ on 4H-SiC, the insulator's conduction edge over the channel's valence edge is 0.13 eV above one group's measured value, and the barrier for holes is 0.88 eV above one group's measured value. Nitrogen moves the valence edge, and this design may miss by another amount.", "percent_of_stacks_with_a_gap": 80.0, "channel_gap_ev": 3.137, "values": {"electron_barrier_ev": 2.782, "hole_barrier_ev": 1.297, "insulator_gap_ev": 7.217, "density_g_cm3": 2.355, "optical_permittivity": 2.542}, "standard_errors_of_sampling": {"electron_barrier_ev": 0.125, "hole_barrier_ev": 0.241, "insulator_gap_ev": 0.199, "density_g_cm3": 0.022, "optical_permittivity": 0.014}, "partly_crystallised_but_counted_with_the_rest": {"stacks": "0 of 10", "cells_of_the_glass": "0 of 6"}, "definitions": "The barrier for holes is the channel's valence edge less the insulator's, and that for electrons is the insulator's conduction edge less the channel's. By our own rule, the glass's valence edge passes over one filled level for every 20 anions, which in oxides usually puts it 0.2 to 0.7 eV under the highest, and with nitrogen can put it further. Its conduction edge passes over up to as many empty levels that are spread over fewer than ten atoms.", "run_times": ["r²SCAN and HSE06 on the channel's crystal in our DFT code (8 atoms): 8 s on 16 vCPUs (Intel Xeon).", "melt, quench and vibrations of the glass with PET-MAD, 6 runs (121 atoms): 959 to 3,407 s each on 4 vCPUs (AMD EPYC, Intel Xeon).", "r²SCAN relaxation of the glass in our DFT code, 6 runs (121 atoms): 164 to 285 s each on 16 vCPUs (AMD EPYC, Intel Xeon).", "levels of the glass in our DFT code, once with HSE06 and twice with dielectric-dependent PBE0, 6 runs (121 atoms): 162 to 346 s each on 16 vCPUs (AMD EPYC, Intel Xeon).", "melt and quench of the insulator on the channel with PET-MAD, 10 runs (289 atoms): 600 to 1,843 s each on 16 vCPUs (Intel Xeon).", "r²SCAN relaxation of the stack in our DFT code, 10 runs (385 atoms): 162 to 666 s each on 16 vCPUs (AMD EPYC, Intel Xeon)."]}